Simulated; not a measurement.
{"series": "SiH2Br* → SiH2* + Br*, on the clean faces of conductors", "what_changes": "the face", "about": "These values are gathered from the members' own records, and the series may have further members that aren't given here. A pair of members is compared in the methods that have both. The methods disagree on it if two put it in opposite orders, each by more than any stated margin, and it's otherwise too close to tell if one is within that margin. Signs are counted likewise. A percentage is null where the mean size is within the margin. Agreement between methods doesn't show that they're right.", "quantities": [{"quantity": "the reaction's energy, in eV", "methods_and_checks": ["Plane-wave PAW DFT. rev-vdW-DF2 made the structures and vibrations, from starts that learned potentials proposed, and r²SCAN+rVV10, optB88-vdW and RPBE are single points on those structures. optB88-vdW is close kin to rev-vdW-DF2, so their agreement shows little, and RPBE has no dispersion, so it binds large fragments too weakly. A star marks what is adsorbed. Each fragment is alone in its cell on a clean face, where a film that grows is crowded and rough. Energies are electronic, with no zero-point energy unless they say so. Against 9 binding energies of H, O and small molecules on Ru, Rh and Ir, derived from measurements, the mean absolute error was 0.33 eV (29% of the mean size) in rev-vdW-DF2, 0.49 (43%) in r²SCAN+rVV10, 0.33 (29%) in optB88-vdW and 0.29 (25%) in RPBE. In rev-vdW-DF2, all of them were too strong. RPBE's error is mostly that of NH₃ and two alkanes, which it binds too weakly or not at all. In rev-vdW-DF2, 7 differences between them of over 0.2 eV (0.61 on average) were 25% off, and 100% had the right sign. So rev-vdW-DF2 missed our pass mark (0.2 eV and 25%, with differences under 50% off and 85% right in sign). Trends between faces are barely tested. No measured case had a halogen, a precursor or a large ligand, or was on Mo or a compound."], "members": [{"member": "C49-TiSi₂(021)", "rev-vdW-DF2": -0.42, "r²SCAN+rVV10": -0.54, "optB88-vdW": -0.33, "RPBE": -0.19}, {"member": "C54-TiSi₂(111)", "rev-vdW-DF2": -0.08, "r²SCAN+rVV10": -0.14, "optB88-vdW": -0.05, "RPBE": -0.03}, {"member": "C54-TiSi₂(131)", "rev-vdW-DF2": -0.85, "r²SCAN+rVV10": -1.05, "optB88-vdW": -0.86, "RPBE": -0.95}, {"member": "HfSi(210)", "rev-vdW-DF2": -0.34, "r²SCAN+rVV10": -0.38, "optB88-vdW": -0.37}, {"member": "Mo(110)", "rev-vdW-DF2": -1.19, "r²SCAN+rVV10": -1.28, "optB88-vdW": -1.19, "RPBE": -0.93}, {"member": "Mo(111)", "rev-vdW-DF2": -1.7, "r²SCAN+rVV10": -1.96, "optB88-vdW": -1.55, "RPBE": -1.56}, {"member": "Mo(321)", "rev-vdW-DF2": -1.41, "r²SCAN+rVV10": -1.59, "optB88-vdW": -1.43, "RPBE": -1.51}, {"member": "Mo₃Si(110)", "rev-vdW-DF2": -0.2, "r²SCAN+rVV10": -0.22, "optB88-vdW": -0.17, "RPBE": -0.05}, {"member": "Mo₅Si₃(110)", "rev-vdW-DF2": -0.27, "r²SCAN+rVV10": -0.24, "optB88-vdW": -0.29, "RPBE": -0.12}, {"member": "NbSi₂(10-12)", "rev-vdW-DF2": -0.6, "r²SCAN+rVV10": -0.63, "optB88-vdW": -0.6, "RPBE": -0.55}, {"member": "ScSi(010)", "note": "SiH2Br* is 0.57 eV higher in rev-vdW-DF2 in the lowest pose found with no bond past the usual limit.", "rev-vdW-DF2": -0.71, "r²SCAN+rVV10": -0.82, "optB88-vdW": -0.71, "RPBE": -0.83}, {"member": "TaSi₂(10-12)", "rev-vdW-DF2": -0.51, "r²SCAN+rVV10": -0.57, "optB88-vdW": -0.51, "RPBE": -0.4}, {"member": "TiSi(210)", "rev-vdW-DF2": -0.11, "r²SCAN+rVV10": -0.14, "optB88-vdW": -0.14, "RPBE": -0.16}, {"member": "W(110)", "rev-vdW-DF2": -1.0, "r²SCAN+rVV10": -1.11, "optB88-vdW": -0.98, "RPBE": -0.75}, {"member": "ZrSi₂(021)", "rev-vdW-DF2": -0.7, "r²SCAN+rVV10": -0.8, "optB88-vdW": -0.6, "RPBE": -0.5}, {"member": "hexagonal MoSi₂(10-11)", "note": "Br* moves an atom of the slab by 0.8 Å, so it doesn't simply lie on the face as that was cut.", "rev-vdW-DF2": -0.71, "r²SCAN+rVV10": -0.88, "optB88-vdW": -0.61, "RPBE": -0.57}, {"member": "tetragonal MoSi₂(110)", "rev-vdW-DF2": -0.5, "r²SCAN+rVV10": -0.63, "optB88-vdW": -0.44, "RPBE": -0.47}, {"member": "tetragonal MoSi₂(112)", "rev-vdW-DF2": -0.48, "r²SCAN+rVV10": -0.56, "RPBE": -0.37}, {"member": "tetragonal WSi₂(112)", "rev-vdW-DF2": -0.54, "r²SCAN+rVV10": -0.65, "RPBE": -0.42}]}, {"quantity": "the barrier, as the rise from the reactants to the highest of them, the top and the products, in eV", "methods_and_checks": ["Plane-wave PAW DFT. rev-vdW-DF2 made the structures and vibrations, from starts that learned potentials proposed, and r²SCAN+rVV10, optB88-vdW and RPBE are single points on those structures. optB88-vdW is close kin to rev-vdW-DF2, so their agreement shows little, and RPBE has no dispersion, so it binds large fragments too weakly. A star marks what is adsorbed. Each fragment is alone in its cell on a clean face, where a film that grows is crowded and rough. Energies are electronic, with no zero-point energy unless they say so. Against 15 barriers of small molecules on Ru, Rh, Ir and NiAl, derived from measurements (three are those of functionals that match molecular beams, one of them RPBE), the mean absolute error was 0.41 eV (46% of the mean size) in rev-vdW-DF2, 0.50 (55%) in r²SCAN+rVV10, 0.35 (39%) in optB88-vdW and 0.16 (18%) in RPBE. On average rev-vdW-DF2 put the 7 from the gas 0.56 eV (77%) too low, the 5 splittings on the surface 0.29 eV (31%) too low and the 3 recombinations 0.28 eV (22%) too high. In rev-vdW-DF2, 29 differences between them of over 0.2 eV (0.87 on average) were 58% off, and 86% had the right sign. So rev-vdW-DF2 missed our pass mark (0.2 eV and 25%, with differences under 50% off and 85% right in sign). RPBE met it. Trends between faces are barely tested. No measured case had a halogen, a precursor or a large ligand, or was on Mo or a silicide."]}]}